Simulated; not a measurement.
{"formula": "NbCrGaC", "space_group": "P-3m1", "property": "magnetic ground state among collinear orders", "method": {"name": "r²SCAN", "program": "dft", "known_error": "On metals of V to Ni other than oxides and halides in our tests, it told rightly whether a magnet has a net moment or is an antiferromagnet in 82 of 96, made strong magnets' net moments 14% too large on average, and gave moments to 13 of 22 that have no magnetic order. Its competing phases and elements may have used any of our builds. Put on one zero, their energies agreed within 0.13 meV per atom in nine of ten, but about one magnetic run in fifty ended in another state."}, "notes": ["The moments are spins alone, and a site's is that within a sphere whose radius is about 0.4 of its atom's shortest bond.", "r²SCAN puts the magnetic metals Cr, Fe and Co too low in energy beside many of their compounds, so one that has been made can seem unstable, most of all where that element is among its competing phases.", "Plain r²SCAN's moments in the antiferromagnetic metals that we tested were about right where the measured ones are large, but 1 to 2 μB too high where those are about 2 μB or less. Plain r²SCAN also gives moments, small or large, to many metals that have no magnetic order."], "caution": "Some of these results are doubtful; see the notes after them.", "values": {"magnetic_order": "antiferromagnetic", "kind_of_order_is_decided_in_this_method": true, "net_moment_μB_per_formula_unit": 0.0, "site_moments_μB": {"Cr": [2.1, -2.1], "Ga": [0.04, -0.04]}, "list_of_orders": [{"order": "the ground state's order (spins opposed in all of the Cr–Cr pairs at 2.60 Å, all at 4.01 Å and all at 11.23 Å)", "energy_meV_per_magnetic_atom": -159}, {"order": "spins opposed in all of the Cr–Cr pairs at 2.60 Å, all at 4.01 Å and none at 11.23 Å", "energy_meV_per_magnetic_atom": -155}, {"order": "spins opposed in 2/3 of the Cr–Cr pairs at 2.60 Å, 1/3 at 4.01 Å and 1/3 at 11.23 Å (1.6 μB on Cr)", "energy_meV_per_magnetic_atom": -3.8}, {"order": "spins opposed in none of the Cr–Cr pairs at 2.60 Å, none at 4.01 Å and all at 11.23 Å (1.4 μB on Cr)", "energy_meV_per_magnetic_atom": -0.6}, {"order": "parallel spins (1.4 μB on Cr)", "energy_meV_per_magnetic_atom": 0}]}, "structure": {"cell": {"a": 3.075, "c": 13.09}, "sites": [["Nb", "2d", "1/3", "2/3", 0.0954], ["Cr", "2d", "1/3", "2/3", 0.4244], ["Ga", "2d", "1/3", "2/3", 0.7351], ["C", "1a", 0, 0, 0], ["C", "1b", 0, 0, 0.5]], "relaxed_in": "r²SCAN", "starting_structure": "a calculated one from the Open Quantum Materials Database"}, "ground_state": {"method": "r²SCAN", "program": "dft", "energy_above_hull_meV_per_atom": 55}, "notes_on_the_results": {"notes": ["By their coarse meshes of k-points, the list's energies can be several meV off.", "Spins are opposed in all of the Cr–Cr pairs at 2.66 Å and in none at 3.07 Å. The spins form alternating (001) layers, 2.0 to 11.1 Å apart.", "This is the lowest state found from 16 collinear starts. The list's distances and energies, per Cr, are from rougher runs with fewer k-points, on the structure relaxed from parallel spins. With the two compared states relaxed and with the full k-points, this state lies 174 meV per Cr below parallel spins. The list leaves out further states, from +0.5 up."]}}